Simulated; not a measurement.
{"formula": "Li4GeO4", "space_group": "Cmcm", "property": "electric field gradients and quadrupole couplings", "method": {"name": "r²SCAN", "program": "dft", "known_error": "In our tests on 74 crystals, 83 quadrupole couplings of various elements lay typically 10% from the measured ones, and within 25% four times in five, though small ones can be far off."}, "notes": ["The gradients are for atoms at rest. Vzz is the tensor's principal value of largest size. A coupling is the size of eQVzz/h, for the isotope's tabulated quadrupole moment Q (Stone, IAEA, INDC(NDS)-0833, 2021). A site's number counts its element's sites in the structure's order.", "The remaining notes are on the crystal's structure and ground state.", "The gap in r²SCAN is typically 20 to 30% too narrow, by our tests."], "caution": "Some of these results are doubtful; see the notes after them.", "values": {"sites": {"Li1": {"Vzz_1e21_V_per_m2": -0.114, "asymmetry": 0.95, "Vzz_axis": "along a", "isotope": "7Li", "quadrupole_coupling_size_MHz": 0.11, "highest_NQR_line_MHz": 0.063}, "Li2": {"Vzz_1e21_V_per_m2": 0.2, "asymmetry": 0.36, "Vzz_axis": "along a", "isotope": "7Li", "quadrupole_coupling_size_MHz": 0.196, "highest_NQR_line_MHz": 0.1}, "Ge": {"Vzz_1e21_V_per_m2": 3.12, "asymmetry": 0.78, "isotope": "73Ge", "quadrupole_coupling_size_MHz": 14.8, "highest_NQR_line_MHz": 2.34}, "O1": {"Vzz_1e21_V_per_m2": 8.45, "asymmetry": 0.05, "isotope": "17O", "quadrupole_coupling_size_MHz": 5.23, "highest_NQR_line_MHz": 1.57}, "O2": {"Vzz_1e21_V_per_m2": 9.24, "asymmetry": 0.42, "isotope": "17O", "quadrupole_coupling_size_MHz": 5.72, "highest_NQR_line_MHz": 1.66}}}, "structure": {"cell": {"a": 7.754, "b": 7.307, "c": 6.038}, "sites": [["Li", "8e", 0.1612, 0, 0], ["Li", "8g", 0.1474, 0.2721, 0.25], ["Ge", "4c", 0, 0.6601, 0.25], ["O", "8f", 0, 0.2042, 0.5067], ["O", "8g", 0.1951, 0.5366, 0.25]], "relaxed_in": "r²SCAN", "starting_structure": "a measured one from the Crystallography Open Database"}, "ground_state": {"method": "r²SCAN", "program": "dft", "energy_above_hull_meV_per_atom": 0, "magnetic_order": "none"}, "notes_on_the_results": {"notes": ["Where the asymmetry is near 1, Vzz's sign and axis say little.", "The remaining notes are on the crystal's structure and ground state.", "Learned potentials relaxed some other structures of this formula and put them higher, and DFT didn't calculate them, so one may still be lower."]}, "run_times": {"this_property": ["r²SCAN single point with electric field gradients (18 atoms, 216 k-points): 9 s on 4 vCPUs (AMD EPYC)."]}}